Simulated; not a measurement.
{"formula": "Ir4GeSi3", "space_group": "Pm", "property": "Mössbauer parameters", "of": {"nucleus": "193Ir"}, "method": {"name": "r²SCAN", "program": "dft", "known_error": "These runs use's own PAW data, which differ from the ground state's."}, "notes": ["Spin–orbit coupling is left out, which can move the gradients at and beside Ir. In our tests it moved some heavy elements' by next to nothing, and Bi's in Bi₂Se₃ by over half."], "values": {"sites": {"Ir1": {"isomer_shift_mm_per_s": -0.53, "quadrupole_splitting_mm_per_s": 3.77, "Vzz_1e21_V_per_m2": 24.4, "asymmetry": 0.13, "Vzz_axis": "along b"}, "Ir2": {"isomer_shift_mm_per_s": -0.31, "quadrupole_splitting_mm_per_s": 3.89, "Vzz_1e21_V_per_m2": 25.1, "asymmetry": 0.15, "Vzz_axis": "along b"}, "Ir3": {"isomer_shift_mm_per_s": -0.61, "quadrupole_splitting_mm_per_s": 4.05, "Vzz_1e21_V_per_m2": 25.9, "asymmetry": 0.29, "Vzz_axis": "along b"}, "Ir4": {"isomer_shift_mm_per_s": -0.35, "quadrupole_splitting_mm_per_s": 3.76, "Vzz_1e21_V_per_m2": 24.4, "asymmetry": 0.02, "Vzz_axis": "along b"}}, "mean_isomer_shift_mm_per_s": -0.45}, "structure": {"cell": {"a": 5.542, "b": 3.358, "c": 6.247, "beta": 89.9}, "sites": [["Ir", "1a", 0, 0, 0], ["Ir", "1a", 0.4963, 0, 0.0842], ["Ir", "1b", 0.0036, 0.5, 0.6007], ["Ir", "1b", 0.4947, 0.5, 0.5063], ["Ge", "1a", 0.8142, 0, 0.3663], ["Si", "1a", 0.3173, 0, 0.7292], ["Si", "1b", 0.1852, 0.5, 0.2271], ["Si", "1b", 0.6801, 0.5, 0.8635]], "relaxed_in": "r²SCAN", "starting_structure": "a calculated one from the Open Quantum Materials Database"}, "ground_state": {"method": "r²SCAN", "program": "dft", "energy_above_hull_meV_per_atom": 20, "magnetic_order": "none"}, "notes_on_the_results": {"notes": ["The parameters are for atoms at rest. Velocities are for the γ ray of 73 keV. The splitting has the sign of eQVzz, for the ground level's tabulated quadrupole moment Q of +751 mb (Stone, IAEA, INDC(NDS)-0833, 2021). A site's number counts its element's sites in the structure's order.", "By Löwdin's projections in the DFT code, Ir1's d orbitals hold 8.11 electrons, and dxy + dx²−y² − (dxz + dyz)/2 − dz² is −0.07, with z along the axis of Vzz; Ir2's d orbitals hold 8.12 electrons, and dxy + dx²−y² − (dxz + dyz)/2 − dz² is −0.08, with z along the axis of Vzz; Ir3's d orbitals hold 8.10 electrons, and dxy + dx²−y² − (dxz + dyz)/2 − dz² is −0.06, with z along the axis of Vzz. These counts move charge from anions to cations, so they compare only between sites with like neighbours, and to about 0.03 electron. A positive imbalance makes Vzz more positive, but uneven p orbitals, which aren't counted, often outweigh it.", "The isomer shift is against Ir metal, from the density at the nucleus by a straight line that is fitted to the measured shifts of 7 sites. So few sites make the known error itself unsure, and five of them are complex ions, which we calculated in salts of our own choice."]}, "run_times": {"this_property": ["r²SCAN single point with electric field gradients (8 atoms, 3,366 k-points): 63 s on 16 vCPUs (Intel Xeon).", "r²SCAN single point with electric field gradients on a coarser k-mesh as a check (8 atoms, 1,568 k-points): 87 s on 4 vCPUs (Intel Xeon).", "r²SCAN single point (8 atoms, 756 k-points): 22 s on 16 vCPUs (AMD EPYC).", "Together these used 28 vCPU-minutes."]}}